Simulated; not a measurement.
{"formula": "CaGe2O5", "space_group": "P-1", "property": "point defect", "of": {"defect": "Sb on Ge's site", "site": ["Ge", "1b", 0, 0, 0.5]}, "method": {"name": "r²SCAN supercell at one k-point, searched from several starting structures in PBEsol, relaxed in VASP, given its energies by single points in our DFT code, corrected for its size, and set against HSE06's band edges", "program": "VASP 6.6.1 for the supercells' structures, with our DFT code for their energies, our DFT code for the band edges and the permittivity, and pydefect 0.10.1 for the correction", "known_error": "Twenty donors' levels were 0.15 eV from measured ones on average, but the seven deeper than 0.1 eV were 0.4 off and the worst 1.4; formation energies were 0.5 eV off for Schottky and Frenkel pairs, nearly all in halides, and a like calculation of neutral oxygen vacancies was 0.8 eV off. All those tests but the oxygen vacancies' had VASP's energies for the supercells, and not our DFT code's. The cells weren't relaxed again in our DFT code, which would usually change the energies only slightly."}, "notes": ["Charges from +1 to −1 were calculated, in a supercell of 80 atoms whose images lie 9.9 Å apart. There, at one mean-value k-point, away from Γ, VASP relaxed twelve defect structures with PBEsol, and then, with r²SCAN, the best at each charge that the defect held. A relaxation stops, often at its first step in the second functional, once it is predicted to gain under 4 meV more in the first or 8 meV in the second, and that gain is counted. One that runs out of steps may have up to 50 meV left. The size correction (after Kumagai and Oba) uses a static permittivity of 10.7 to 12.1 by axis. Of three sites it is on the one that is lowest at a charge of +1, by 0.05 and 1.43 eV in PBEsol. Its other charges were started only there, and on another site its levels may differ.", "The remaining notes are on the crystal's structure and ground state.", "The gap in r²SCAN is typically 20 to 30% too narrow, by our tests."], "caution": "Some of these results are doubtful; see the notes after them.", "values": {"host_band_gap_eV": 4.62, "stable_charges": null, "transition_levels": [{"charges": "+1/0", "above_valence_band_eV": null, "below_conduction_band_eV": null}, {"charges": "0/-1", "above_valence_band_eV": null, "below_conduction_band_eV": null}], "formation_energy_with_fermi_level_at_valence_band_top_eV": {"+1": -2.66, "0": null, "-1": 5.67}, "formation_energy_with_fermi_level_in_mid_gap_eV": -0.35, "growth_for_these_energies": {"favours_the_defect": "most", "chemical_potentials_from_elements_at_0_K_eV": {"Sb": 0.0, "Ge": -0.89}, "in_equilibrium_with": ["solid Sb₂O₃ from the Materials Project", "solid Ca₂Sb₂O₇ from the Materials Project"]}, "unpaired_electrons": {"+1": 0, "0": 1, "-1": 0}}, "structure": {"cell": {"a": 5.424, "b": 5.536, "c": 6.882, "alpha": 105.19, "beta": 101.96, "gamma": 106.73}, "sites": [["Ca", "2i", 0.3387, 0.6807, 0.2308], ["Ge", "1a", 0, 0, 0], ["Ge", "1b", 0, 0, 0.5], ["Ge", "2i", 0.3113, 0.6807, 0.7421], ["O", "2i", 0.068, 0.9299, 0.2459], ["O", "2i", 0.0787, 0.6851, 0.8849], ["O", "2i", 0.2597, 0.3571, 0.5812], ["O", "2i", 0.3, 0.8867, 0.589], ["O", "2i", 0.3777, 0.2346, 0.0656]], "relaxed_in": "r²SCAN", "starting_structure": "a measured one from the Crystallography Open Database"}, "ground_state": {"method": "r²SCAN", "program": "our DFT code", "energy_above_hull_meV_per_atom": 0, "magnetic_order": "none"}, "notes_on_the_results": {"notes": ["Aligned by the mean electrostatic potential, HSE06's valence-band top lies 0.84 eV below r²SCAN's, and its conduction-band bottom 0.33 eV above r²SCAN's, whose gap is 3.46 eV with the supercell's settings. Unless it is said below, a deep level stays put while those edges move, so its depth changes by that edge's shift.", "The formation energies and levels are from single points in our DFT code with r²SCAN, at the same k-point, on the structures that VASP relaxed: the perfect cell's and the defect's at charges of +1, 0 and −1, and also as the trapped electron distorts it. The elements' energies are our DFT code's too, as the chemical potentials are. The structures, the spins, the orbitals that decide which states count and the relaxation that follows a capture are VASP's. So are r²SCAN's own gap and band edges above.", "The charges' crossing (+1/−1) lies 4.17 eV above the valence-band top.", "At a charge of +1, it has 6 O at 1.91 to 2.00 Å, where Ge had 6 O at 1.83 to 1.95 Å. At a charge of −1, it has 5 O at 1.99 to 2.24 Å, where Ge had 6 O at 1.83 to 1.95 Å, and one O atom has moved 1.2 Å away from the defect's site. At a charge of 0 the defect has the localised electron. 32% of its orbital is on one Sb, with 48% in all on six O nearby. The Sb's 6 bonds to O, of 1.91 to 2.00 Å, lengthen by between 0.08 and 0.12 Å.", "The following capture's numbers are only for information, and aren't settled, since the energy of one of its two charges isn't. At a charge of 0 the defect can capture a hole from the valence-band top, which frees 4.05 eV. The atoms then move, by 1.6 amu^½ Å in mass-weighted distance, and give 1.26 eV to phonons, so the emission peaks at 2.78 eV. Of that relaxation, 0.37 eV is the correction for the cell's size, mostly for the ions' polarisation beyond it. The motion and its forces are only those within the cell. By the forces that set off that motion, the phonons' mean energy is 80 meV, and so the Huang–Rhys factor is 16. That makes the band 0.75 eV wide at half its height in the cold, and 0.78 eV at 300 K. The two states' parabolas cross 1.5 eV up, which is the classical barrier to capture without light. Any error in HSE06's gap passes into these energies.", "At a charge of 0 the electron is loosely trapped. In our tests such ones came out up to 1.1 eV deeper than in HSE06, so that charge's energy and levels aren't settled.", "These numbers aren't settled, and are only for information. The charges that came out stable are +1, 0 and −1. With the Fermi level at the valence-band top, the formation energy came out at 1.38 eV at a charge of 0. A localised carrier's energy is from an orbital of the distorted cell without it, and moves with its band edge from r²SCAN to HSE06. Counted from the valence-band top, the runs put the level (+1/0) at 4.05 eV and the level (0/−1) at 4.29 eV.", "O₂ is taken as no richer than at 1000 K and 1 bar, and all else is at 0 K. With the Fermi level less than 2.66 eV above the valence-band top its energy is below zero, so it would form until it had pushed the Fermi level back.", "Only the nearest neighbours are listed, so longer bonds may be left out. HSE06 often makes so wide a gap too narrow, by a few tenths of an eV or, in the widest, by over 2 eV, so levels may lie further from one edge or both than is given, and one just inside the true gap may be missed. The edges' error also passes into the formation energies of charged states, and of those with a shallow or localised carrier.", "Another form of this crystal is 2 meV per atom lower, so this one may be unstable to a distortion that this supercell can't hold."]}, "run_times": {"this_property": ["Our DFT code, r²SCAN single point, 6 runs: from 7 s (16 atoms, 60 k-points) to 70 s (80 atoms, 1 k-point, spin-polarised) on 4 vCPUs, summing to 3.4 min.", "Our DFT code, HSE06 single point with band energies (16 atoms, 36 k-points, bands at 1 k-point): 27 s on 16 vCPUs (AMD EPYC).", "Our DFT code, r²SCAN single point with band energies (16 atoms, 120 k-points, bands at 4 k-points): 8 s on 16 vCPUs (AMD EPYC).", "Our DFT code, r²SCAN single point with band energies (16 atoms, 120 k-points, bands at 15 k-points): 30 s on 4 vCPUs (Intel Xeon).", "Our DFT code, r²SCAN DFPT Γ-point phonons, permittivity and Born charges with their ground state (16 atoms, 60 k-points, 60-point k-mesh for the density and further k-points of its own for the field's response): 38 s on 16 vCPUs (AMD EPYC).", "pydefect, finite-size charge corrections, 18 runs: 2 to 5 s each on 4 vCPUs, summing to 54 s.", "Its runs, timed or not, include those on the perfect crystal, and any on an element, but not those behind its hull of competing phases."]}}